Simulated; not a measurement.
{"formula": "GdNi4P2", "space_group": "P4_2/mnm", "property": "plasma frequency and Fermi velocity", "method": {"name": "r²SCAN", "program": "The DFT code and BoltzTraP2 26.3.1", "known_error": "In our tests on 28 metals, its plasma frequencies missed the measured ones by 13% in the median and were mostly too high, most of all in the magnets Fe and FeSn, at 1.7 and 2.6 times the measured."}, "notes": ["BoltzTraP2 interpolated the bands from 3392 irreducible k-points. The sums over the Fermi surface are at 300 K, without spin–orbit coupling. The plasma frequency is Drude's, unscreened. All electrons are taken to have one mean free path λ, which isn't calculated. Correlations that make electrons heavier are left out.", "These are the figures of the magnetic order that is given, and can change much with that order.", "The remaining notes are on the crystal's structure and ground state.", "r²SCAN can choose the wrong magnetic order in a metal."], "structure": {"cell": {"a": 7.098, "c": 3.575}, "sites": [["Gd", "2a", 0, 0, 0], ["Ni", "8i", 0.162, 0.5847, 0], ["P", "4f", 0.2791, 0.2791, 0]], "relaxed_in": "r²SCAN", "starting_structure": "a calculated one from the Open Quantum Materials Database"}, "values": {"plasma_frequency_eV": 2.63, "rms_fermi_velocity_1e5_m_per_s": 2.16, "resistivity_times_mean_free_path_1e-16_ohm_m2": 16.9, "lowest_plasma_frequency_eV": 2.41, "highest_plasma_frequency_eV": 3.04, "resistivity_times_mean_free_path_along_best_axis_1e-16_ohm_m2": 13.6, "resistivity_times_mean_free_path_along_worst_axis_1e-16_ohm_m2": 19.3}, "ground_state": {"method": "r²SCAN", "program": "dft", "energy_above_hull_meV_per_atom": 17, "magnetic_order": "antiferromagnetic"}, "notes_on_the_results": {"notes": ["The plasma frequency is 2.41 eV in the ab plane and 3.04 along c, with a root mean square of 2.63. On their own k-mesh, these sums have 0.73 states per eV and atom at the Fermi level.", "The resistivity times λ is 19.3 × 10⁻¹⁶ Ω m² in the ab plane and 13.6 along c, with a harmonic mean of 16.9."]}, "run_times": {"this_property": ["r²SCAN single point with band energies, 21 runs (14 atoms, 504 k-points, spin-polarised): from 28 s (bands at 81 k-points) to 93 s (bands at 320 k-points) on 16 vCPUs, summing to 15 min.", "BoltzTraP2, band interpolation and Boltzmann transport, 4 runs (14 atoms, 16 bands): from 5 s (205 irreducible k-points) to 21 s (1,274 irreducible k-points) on 4 vCPUs (Intel Xeon), summing to 40 s.", "BoltzTraP2, band interpolation and Boltzmann transport (14 atoms, 16 bands, 3,392 irreducible k-points): 48 s on 32 vCPUs (Intel Xeon).", "Together these used 4.5 vCPU-hours."]}}